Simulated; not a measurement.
{"formula": "La2YbPdPt2Sn3", "space_group": "Amm2", "property": "Mössbauer parameters", "of": {"nucleus": "119Sn"}, "method": {"name": "r²SCAN", "program": "dft", "known_error": "In our tests its isomer shifts missed 27 measured ones by 0.12 mm/s on average, and its splittings were typically a quarter off, and too large for tin(II)."}, "notes": ["The parameters are for atoms at rest. Velocities are for the γ ray of 23.87 keV. The splitting has the sign of eQVzz, for the excited level's tabulated quadrupole moment Q of −132 mb (Stone, IAEA, INDC(NDS)-0833, 2021). A site's number counts its element's sites in the structure's order.", "The hyperfine field rests on the calculated magnetic order, leaves out its orbital and dipolar parts, and isn't given as a value. At Sb in Pd₂MnSb it was 15% too large (Phys. Rev. C 13, OSTI 7362589).", "The isomer shift is against CaSnO₃ or SnO₂, from the density at the nucleus by a straight line that is fitted to the measured shifts of 27 sites. How well it ranks similar crystals hasn't been tested.", "Spin–orbit coupling is left out, which can move the gradients at and beside Yb, Pt and Sn. In our tests it moved some heavy elements' by next to nothing, and Bi's in Bi₂Se₃ by over half.", "The gradients are those of the magnetic state, whose order, uneven filling of the orbitals or slight distortion can give a site a gradient or an asymmetry that the structure's symmetry forbids.", "A range runs over a site's atoms, which the magnetic state makes differ.", "The remaining notes are on the crystal's structure and ground state.", "r²SCAN binds trivalent Yb too weakly, by about 0.6 eV for each Yb atom beyond its usual error, and divalent YbCl₂ by 0.4, in our tests against measurement. It also puts Yb's filled 4f levels too high, which narrows the gap of a compound of divalent Yb or closes it."], "caution": "The crystal's structure or ground state is in some doubt; see the notes after the results.", "values": {"sites": {"Sn1": {"isomer_shift_mm_per_s": 1.83, "quadrupole_splitting_mm_per_s": -1.01, "Vzz_1e21_V_per_m2": 12.0, "asymmetry": 0.29, "Vzz_axis": "along c", "contact_hyperfine_field_T": null}, "Sn2": {"isomer_shift_mm_per_s": 1.83, "quadrupole_splitting_mm_per_s": -0.82, "Vzz_1e21_V_per_m2": 9.33, "asymmetry": {"from": 0.59, "to": 0.62}, "Vzz_axis": "at 49° to its shortest bond (to Pd)", "contact_hyperfine_field_T": null}}, "mean_isomer_shift_mm_per_s": 1.83}, "structure": {"cell": {"a": 4.17, "b": 13.179, "c": 7.594}, "sites": [["La", "4d", 0, 0.2085, 0], ["Yb", "2a", 0, 0, 0.3783], ["Pd", "2a", 0, 0, 0.7876], ["Pt", "4e", 0.5, 0.1647, 0.2901], ["Sn", "2b", 0.5, 0, 0.0456], ["Sn", "4e", 0.5, 0.1215, 0.6612]], "relaxed_in": "r²SCAN", "starting_structure": "a calculated one from the Open Quantum Materials Database"}, "ground_state": {"method": "r²SCAN", "program": "dft", "energy_above_hull_meV_per_atom": 5, "magnetic_order": "antiferromagnetic", "kind_of_order_is_decided_in_this_method": false}, "notes_on_the_results": {"notes": ["At Sn1 the calculation gives a contact hyperfine field of zero.", "At Sn2 the calculation gives a contact hyperfine field of zero.", "By Löwdin's projections, Sn1's valence shell holds 1.34 s and 2.83 p electrons, of which the p orbital along the axis of Vzz holds 0.85 electrons, and the two across it 0.99 each on average; Sn2's valence shell holds 1.33 s and 2.83 p electrons, of which the p orbital along the axis of Vzz holds 0.84 electrons, and the two across it 0.99 each on average. These counts move charge from anions to cations, so they compare only between sites with like neighbours, and to about 0.03 electron. In our tests an imbalance of under 0.2 electron followed the gradient poorly. In a few test crystals an s electron was worth about +3.6 mm/s of shift, and a p electron −0.4.", "The remaining notes are on the crystal's structure and ground state.", "The magnetic order is undecided, since the lowest states are too close to rank with confidence. DFT often gives a metal weak moments that the real one lacks, so this one's may not be real.", "Spin–orbit coupling takes the ground state's density of states at the Fermi level from 0.69 to 0.90 per eV per atom. So large a change may come from a sharp peak, and is then unreliable.", "Spin–orbit coupling takes the ground state's largest spin moment from 0.29 to 0.20 μB."]}, "run_times": {"this_property": ["r²SCAN single point with electric field gradients, with its SCF unconverged (18 atoms, 480 k-points, spin-polarised): 10 min on 16 vCPUs (AMD EPYC).", "r²SCAN single point with electric field gradients (18 atoms, 480 k-points, spin-polarised): 18 min on 32 vCPUs (AMD EPYC).", "r²SCAN single point with electric field gradients (18 atoms, 240 k-points, spin-polarised): 18 min on 16 vCPUs (AMD EPYC).", "r²SCAN single point (18 atoms, 240 k-points, spin-polarised): 27 min on 16 vCPUs (AMD EPYC).", "Together these used 24 vCPU-hours."]}}